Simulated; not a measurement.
{"formula": "SrGaSi", "space_group": "Pmmm", "property": "Bader charges", "method": {"name": "r²SCAN, with Bader's analysis of the density", "program": "our DFT code", "known_error": "In our tests on over 100 crystals, our DFT code's and VASP's mean charges of an element differed by 0.01 e in the median, and by about 0.3 e at most, in perchlorates, where our DFT code's match a calculation with all the electrons."}, "notes": ["A Bader charge is not an oxidation state: in a salt it's usually smaller, and in an alloy it also counts how the atoms share the space.", "Our own script averages the atoms' charges, and gives any maximum of the density on a bond between two like atoms of a non-metal or metalloid to those atoms.", "Electrons between the atoms, as in an electride, count as an atom's unless the density has a maximum there."], "structure": {"cell": {"a": 4.181, "b": 4.744, "c": 7.223}, "sites": [["Sr", "1a", 0, 0, 0], ["Sr", "1d", 0.5, 0, 0.5], ["Ga", "2r", 0, 0.5, 0.3305], ["Si", "2t", 0.5, 0.5, 0.1627]], "relaxed_in": "r²SCAN", "starting_structure": "a calculated one from the Alexandria database"}, "values": {"mean_charges_e": {"Sr": 1.34, "Ga": -0.53, "Si": -0.8}, "mean_basin_volumes_Å3": {"Sr": 20.1, "Ga": 24.8, "Si": 26.8}}, "ground_state": {"method": "r²SCAN", "program": "our DFT code", "energy_above_hull_meV_per_atom": 0, "magnetic_order": "none"}, "run_times": {"this_property": ["Our DFT code, r²SCAN single point with Bader charges (6 atoms, 630 k-points): 20 s on 4 vCPUs (AMD EPYC)."]}}